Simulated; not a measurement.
{"layers_of": "BH", "formula": "BH", "series": "Only the coverage changes.", "face": "Rh(111)", "about": "Part of a network of reactions for the thermal atomic layer deposition of Rh on itself. The slab was cut from the crystal at rev-vdW-DF2's lattice (a = 3.811 Å), and is 6.6 Å thick, with its lowest 50% of atoms held. In rev-vdW-DF2's tests of this slab with Cl, CO and an adatom, a finer k-mesh than the energies' moved an energy of adsorption by up to 0.01 eV (0.6%), a wider cell (where the site was the same) by 0.04 eV (2.1%), and more held layers by 0.06 eV (3.0%), where the percentages are of those energies' mean size. The clean slab has no moment in rev-vdW-DF2, but r²SCAN+rVV10 has a magnetic state that is 3 meV an atom lower, which isn't used.", "method": "Plane-wave PAW DFT in our DFT code. rev-vdW-DF2 made the structures and vibrations, from starts that learned potentials proposed, and r²SCAN+rVV10, optB88-vdW and RPBE are single points on those structures. optB88-vdW is close kin to rev-vdW-DF2, so their agreement shows little. RPBE has no dispersion, so it binds large fragments too weakly, to the slab and to each other. A star marks what is adsorbed. Energies are electronic, with no zero-point energy unless they say so. PET-MAD ran with D3 dispersion. The slab is Rh64, with its lowest 32 atoms held, in a cell of 1.01 nm² by 22.5 Å, with a dipole correction. Its k-mesh is 2×2 shifted for structures and 3×3 shifted for energies, which are extrapolated from a Gaussian smearing of 0.2 eV. Each energy had a search for lower electronic states. rev-vdW-DF2's also tested for a magnet, and the other methods have spin only where it found one. Each layer is the lowest that was found with every copy whole and touching the slab, and with no atom of the slab over about 1.8 Å from its site. It has to repeat with the cell, so an order that doesn't fit is missed. Copies may not come within bonding distance, of about 1.25 single bonds, except by metal, Si or B atoms, or as bare P. Nothing here tests a layer against breaking up, or against a compound of the film.", "known_errors": ["Against 9 binding energies of H, O and small molecules on Ru, Rh and Ir, derived from measurements, the mean absolute error was 0.33 eV (29% of the mean size) in rev-vdW-DF2, 0.49 (43%) in r²SCAN+rVV10, 0.33 (29%) in optB88-vdW and 0.29 (25%) in RPBE. In rev-vdW-DF2, all of them were too strong. RPBE's error is mostly that of NH₃ and two alkanes, which it binds too weakly or not at all. In rev-vdW-DF2, 7 differences between them of over 0.2 eV (0.61 on average) were 25% off, and 100% had the right sign. So rev-vdW-DF2 missed our pass mark (0.2 eV and 25%, with differences under 50% off and 85% right in sign). Trends between faces are barely tested. No measured case had a halogen, a precursor or a large ligand, or was on Mo or a compound.", "Against the 7 densest layers seen in vacuum on Ru and Rh, the mean absolute error was 0.10 of a layer (17% of the mean size) in rev-vdW-DF2, 0.14 (23%) in r²SCAN+rVV10, 0.10 (17%) in optB88-vdW and 0.08 (14%) in RPBE. Ours end where one more molecule binds by under 30 kT, partly at assumed temperatures, and Cl's and Br's were 56% and 31% too dense in rev-vdW-DF2, though slow sticking may limit the measured ones. Against 2 measured falls of binding with coverage on Ru, the mean absolute error was 0.18 eV (41% of the mean size) in rev-vdW-DF2, 0.15 (34%) in r²SCAN+rVV10, 0.18 (40%) in optB88-vdW and 0.07 (16%) in RPBE. So rev-vdW-DF2 met our pass mark (20% in the layers, and 0.2 eV and 50% in the falls). No measured case was of a large ligand, or on Mo or a compound.", "For 42 random fragments and faces, a search twice as long from another seed differed by 0.010 eV a copy on average over 216 counts (4% of their mean change with coverage), and 0.24 at worst, where no atom of the slab had moved by over 0.8 Å. Where one had, it was 0.037 eV a copy on average over 69 counts (11% of their mean change with coverage), and 0.23 at worst.", "In 54 random cases with no spin in the narrower cells, VASP's r²SCAN+rVV10 gave the changes in a copy's mean energy with coverage within 0.011 eV of this program's on average (2.4% of their mean size), and 0.05 eV at worst."], "search": "At each count the learned potential PET-MAD began 64 to 96 relaxations, of ordered and random arrangements and of changes to the lowest. Another learned potential also ranked the lowest, with short anneals. DFT relaxed up to 4 of each count, and a lower one may exist.", "reaction": "BH3(g) → BH* + H2(g)", "how_to_read": "A further copy's energy is the mean for those added since the row before. Structures have z from the clean slab's highest atom. Distances between copies leave out H. Only the last listed copy vibrates, with everything else still, and it needn't be a typical one.", "clean_face_in_rev-vdW-DF2": {"sides_Å": [[10.78, 0.0], [-5.39, 9.34]], "repeats_of_its_smallest_cell": 16, "work_function_eV": 5.43, "highest_atoms_Å": "Rh -0.01 0.00 -2.17; Rh -1.35 2.34 -2.17; Rh -2.70 4.67 -2.17; Rh -4.05 7.00 -2.17; Rh 2.69 0.00 -2.17; Rh 1.34 2.34 -2.17; Rh -0.01 4.67 -2.17; Rh -1.35 7.01 -2.17; Rh 5.38 0.00 -2.17; Rh 4.04 2.34 -2.17; Rh 2.69 4.67 -2.17; Rh 1.34 7.01 -2.17; Rh 8.08 0.00 -2.17; Rh 6.73 2.34 -2.17; Rh 5.38 4.67 -2.17; Rh 4.04 7.01 -2.17; Rh -0.01 1.56 0.00; Rh -1.35 3.89 0.00; Rh -2.70 6.23 0.00; Rh -4.05 8.56 0.00; Rh 2.69 1.56 0.00; Rh 1.34 3.89 0.00; Rh -0.01 6.23 0.00; Rh -1.36 8.56 0.00; Rh 5.38 1.56 0.00; Rh 4.04 3.89 0.00; Rh 2.69 6.23 0.00; Rh 1.34 8.56 0.00; Rh 8.08 1.56 0.00; Rh 6.73 3.89 0.00; Rh 5.38 6.23 0.00; Rh 4.03 8.56 0.00"}, "layers": [{"copies": 1, "per_nm²": 1.0, "each_further_copy_eV": {"rev-vdW-DF2": -1.96, "r²SCAN+rVV10": -2.1, "optB88-vdW": -1.84, "RPBE": -1.61, "range": "0.49 eV, 26% of their mean size (0.26 eV without RPBE)", "signs": "agree"}, "in_rev-vdW-DF2": {"copies_by_their_bonds": {"B to 3 Rh": 1}, "bonds_to_the_slab_Å": {"B–Rh": "2.07"}, "mean_bader_charge_e": 0.23, "work_function_eV": 5.47, "largest_move_of_a_slab_atom_Å": 0.08, "the_last_copy's_wavenumbers_cm-1": "321 325 520 524 529 2502", "structure_Å": "B 8.09 0.00 1.36; H 8.08 0.01 2.56"}}, {"copies": 4, "per_nm²": 4.0, "each_further_copy_eV": {"rev-vdW-DF2": -1.98, "r²SCAN+rVV10": -2.09, "optB88-vdW": -1.85, "RPBE": -1.61, "range": "0.48 eV, 25% of their mean size (0.24 eV without RPBE)", "signs": "agree"}, "mean_of_all_copies_eV": {"rev-vdW-DF2": -1.98, "r²SCAN+rVV10": -2.1, "optB88-vdW": -1.85, "RPBE": -1.61}, "in_rev-vdW-DF2": {"copies_by_their_bonds": {"B to 3 Rh": 4}, "bonds_to_the_slab_Å": {"B–Rh": "2.07 to 2.12"}, "to_the_nearest_other_copy_Å": "2.79 to 2.86", "mean_bader_charge_e": 0.26, "work_function_eV": 5.56, "largest_move_of_a_slab_atom_Å": 0.16, "the_last_copy's_wavenumbers_cm-1": "308 323 532 552 637 2530", "structure_Å": "B 1.31 6.91 1.48; H 1.22 6.83 2.68; B 4.10 6.97 1.47; H 4.18 6.93 2.67; B 8.14 0.08 1.48; H 8.17 0.20 2.68; B 5.28 0.06 1.44; H 5.15 0.14 2.64"}}, {"copies": 6, "per_nm²": 6.0, "each_further_copy_eV": {"rev-vdW-DF2": -1.99, "r²SCAN+rVV10": -2.1, "optB88-vdW": -1.84, "RPBE": -1.6, "range": "0.50 eV, 27% of their mean size (0.26 eV without RPBE)", "signs": "agree"}, "mean_of_all_copies_eV": {"rev-vdW-DF2": -1.98, "r²SCAN+rVV10": -2.1, "optB88-vdW": -1.84, "RPBE": -1.6}, "in_rev-vdW-DF2": {"copies_by_their_bonds": {"B to 3 Rh": 6}, "bonds_to_the_slab_Å": {"B–Rh": "2.07 to 2.14"}, "to_the_nearest_other_copy_Å": "2.68 to 2.78", "mean_bader_charge_e": 0.27, "work_function_eV": 5.61, "largest_move_of_a_slab_atom_Å": 0.18, "the_last_copy's_wavenumbers_cm-1": "292 332 541 615 651 2543", "structure_Å": "B -1.33 6.99 1.52; H -1.36 6.98 2.72; B -0.04 4.64 1.47; H -0.19 4.55 2.66; B 1.36 2.35 1.51; H 1.33 2.32 2.71; B -2.63 9.37 1.54; H -2.62 9.37 2.74; B 5.26 9.34 1.50; H 5.13 9.30 2.69; B 6.68 6.89 1.50; H 6.58 6.80 2.69"}}, {"copies": 8, "per_nm²": 7.9, "each_further_copy_eV": {"rev-vdW-DF2": -1.96, "r²SCAN+rVV10": -2.06, "optB88-vdW": -1.82, "RPBE": -1.55, "range": "0.51 eV, 28% of their mean size (0.24 eV without RPBE)", "signs": "agree"}, "mean_of_all_copies_eV": {"rev-vdW-DF2": -1.97, "r²SCAN+rVV10": -2.09, "optB88-vdW": -1.84, "RPBE": -1.59}, "in_rev-vdW-DF2": {"copies_by_their_bonds": {"B to 3 Rh": 8}, "bonds_to_the_slab_Å": {"B–Rh": "2.07 to 2.15"}, "to_the_nearest_other_copy_Å": "2.74 to 2.80", "mean_bader_charge_e": 0.27, "work_function_eV": 5.62, "largest_move_of_a_slab_atom_Å": 0.19, "the_last_copy's_wavenumbers_cm-1": "280 321 529 605 611 2537", "structure_Å": "B 0.12 4.71 1.51; H 0.24 4.66 2.71; B 6.65 7.10 1.50; H 6.63 7.23 2.70; B 5.29 4.73 1.55; H 5.28 4.73 2.75; B -2.69 4.68 1.59; H -2.68 4.68 2.79; B -1.26 7.10 1.50; H -1.24 7.23 2.70; B -1.30 2.22 1.51; H -1.21 2.14 2.70; B 6.73 2.22 1.54; H 6.73 2.21 2.74; B 3.99 2.30 1.47; H 3.90 2.25 2.67"}}, {"copies": 10, "per_nm²": 9.9, "each_further_copy_eV": {"rev-vdW-DF2": -2.0, "r²SCAN+rVV10": -2.1, "optB88-vdW": -1.85, "RPBE": -1.58, "range": "0.52 eV, 28% of their mean size (0.25 eV without RPBE)", "signs": "agree"}, "mean_of_all_copies_eV": {"rev-vdW-DF2": -1.98, "r²SCAN+rVV10": -2.09, "optB88-vdW": -1.84, "RPBE": -1.59}, "in_rev-vdW-DF2": {"copies_by_their_bonds": {"B to 3 Rh": 10}, "bonds_to_the_slab_Å": {"B–Rh": "2.06 to 2.16"}, "to_the_nearest_other_copy_Å": "2.60 to 3.01", "mean_bader_charge_e": 0.28, "work_function_eV": 5.63, "largest_move_of_a_slab_atom_Å": 0.19, "the_last_copy's_wavenumbers_cm-1": "288 337 544 624 656 2545", "structure_Å": "B -0.01 7.78 1.57; H -0.02 7.78 2.77; B 0.08 4.76 1.55; H 0.10 4.78 2.75; B 1.44 2.39 1.54; H 1.45 2.39 2.74; B 2.81 0.02 1.55; H 2.82 0.02 2.75; B 5.34 9.29 1.56; H 5.32 9.28 2.76; B 6.66 6.92 1.51; H 6.53 6.83 2.70; B 9.42 2.34 1.59; H 9.41 2.35 2.79; B 8.02 4.70 1.56; H 8.00 4.69 2.75; B 8.02 -0.11 1.56; H 8.01 -0.14 2.76; B 6.60 2.36 1.52; H 6.48 2.32 2.72"}}, {"copies": 12, "per_nm²": 11.9, "each_further_copy_eV": {"rev-vdW-DF2": -1.92, "r²SCAN+rVV10": -2.02, "optB88-vdW": -1.78, "RPBE": -1.49, "range": "0.53 eV, 29% of their mean size (0.24 eV without RPBE)", "signs": "agree"}, "mean_of_all_copies_eV": {"rev-vdW-DF2": -1.97, "r²SCAN+rVV10": -2.08, "optB88-vdW": -1.83, "RPBE": -1.57}, "in_rev-vdW-DF2": {"copies_by_their_bonds": {"B to 3 Rh": 12}, "bonds_to_the_slab_Å": {"B–Rh": "2.07 to 2.15"}, "to_the_nearest_other_copy_Å": "2.60 to 2.79", "mean_bader_charge_e": 0.28, "work_function_eV": 5.62, "largest_move_of_a_slab_atom_Å": 0.2, "the_last_copy's_wavenumbers_cm-1": "288 342 564 631 715 2558", "structure_Å": "B -1.25 6.95 1.56; H -1.23 6.93 2.76; B 1.30 5.44 1.58; H 1.28 5.42 2.78; B 1.42 2.44 1.56; H 1.44 2.46 2.76; B 2.71 0.07 1.55; H 2.70 0.09 2.75; B 5.34 9.29 1.57; H 5.31 9.29 2.76; B 6.64 6.95 1.56; H 6.62 6.92 2.76; B 9.38 2.37 1.57; H 9.36 2.38 2.77; B 8.03 4.59 1.56; H 8.01 4.57 2.76; B 5.42 3.08 1.59; H 5.45 3.06 2.79; B 4.07 5.50 1.59; H 4.09 5.51 2.79; B 5.44 0.08 1.54; H 5.46 0.13 2.74; B 8.08 -0.03 1.54; H 8.08 -0.02 2.74"}}, {"copies": 16, "per_nm²": 15.9, "each_further_copy_eV": {"rev-vdW-DF2": -1.7, "r²SCAN+rVV10": -1.77, "optB88-vdW": -1.48, "RPBE": -1.19, "range": "0.58 eV, 38% of their mean size (0.29 eV without RPBE)", "signs": "agree"}, "mean_of_all_copies_eV": {"rev-vdW-DF2": -1.9, "r²SCAN+rVV10": -2.0, "optB88-vdW": -1.74, "RPBE": -1.48}, "in_rev-vdW-DF2": {"copies_by_their_bonds": {"B to 3 Rh": 16}, "bonds_to_the_slab_Å": {"B–Rh": "2.11"}, "to_the_nearest_other_copy_Å": "2.69 to 2.70", "mean_bader_charge_e": 0.3, "work_function_eV": 5.46, "largest_move_of_a_slab_atom_Å": 0.17, "the_last_copy's_wavenumbers_cm-1": "343 348 580 752 752 2579", "structure_Å": "B 2.70 4.66 1.59; H 2.70 4.66 2.79; B 5.40 4.66 1.59; H 5.40 4.66 2.79; B 4.05 2.33 1.59; H 4.05 2.33 2.79; B 1.35 2.33 1.59; H 1.36 2.33 2.79; B 4.05 7.00 1.59; H 4.05 7.00 2.79; B 0.01 4.67 1.59; H 0.01 4.66 2.79; B 1.35 7.00 1.59; H 1.35 7.00 2.79; B 6.74 2.33 1.59; H 6.75 2.33 2.79; B 6.74 7.00 1.59; H 6.75 7.00 2.79; B 2.70 0.00 1.59; H 2.70 0.00 2.79; B 8.09 4.66 1.59; H 8.09 4.66 2.79; B 5.40 0.00 1.59; H 5.40 0.00 2.79; B 9.44 2.33 1.59; H 9.44 2.33 2.79; B 8.09 0.00 1.59; H 8.09 -0.01 2.79; B 5.40 9.33 1.59; H 5.40 9.33 2.79; B -1.34 7.00 1.59; H -1.34 7.00 2.79"}}, {"copies": 18, "per_nm²": 17.9, "each_further_copy_eV": {"rev-vdW-DF2": -0.18, "r²SCAN+rVV10": -0.2, "optB88-vdW": 0.13, "RPBE": 0.19, "range": "0.39 eV, 223% of their mean size (0.33 eV without RPBE)", "signs": "differ"}, "mean_of_all_copies_eV": {"rev-vdW-DF2": -1.71, "r²SCAN+rVV10": -1.8, "optB88-vdW": -1.53, "RPBE": -1.29}, "in_rev-vdW-DF2": {"copies_by_their_bonds": {"B to 3 Rh": 18}, "bonds_to_the_slab_Å": {"B–Rh": "2.05 to 2.21"}, "to_the_nearest_other_copy_Å": "1.87 to 2.55", "contacts_of_bonding_length_between_copies": {"B–B": 6}, "mean_bader_charge_e": 0.25, "work_function_eV": 5.24, "largest_move_of_a_slab_atom_Å": 0.3, "the_last_copy's_wavenumbers_cm-1": "408 492 536 819 857 2556", "structure_Å": "B 5.39 4.67 1.53; H 5.39 4.65 2.73; B 6.69 2.31 1.50; H 6.65 2.28 2.70; B 9.22 2.19 1.66; H 9.02 2.08 2.83; B 6.67 7.04 1.62; H 6.67 7.04 2.82; B 0.00 3.21 1.75; H 0.00 3.41 2.92; B -1.37 7.26 1.66; H -1.36 7.49 2.83; B 4.09 2.31 1.50; H 4.13 2.28 2.69; B 1.26 5.39 1.75; H 1.09 5.29 2.92; B 4.11 7.04 1.62; H 4.11 7.04 2.82; B 8.09 0.00 1.54; H 8.07 0.01 2.73; B 2.93 4.55 1.66; H 3.13 4.44 2.83; B 5.39 0.05 1.50; H 5.39 0.10 2.70; B 1.57 2.19 1.66; H 1.76 2.07 2.83; B 5.39 9.25 1.62; H 5.39 9.26 2.82; B 1.36 7.26 1.66; H 1.36 7.49 2.83; B 2.69 0.00 1.53; H 2.71 0.01 2.73; B 7.85 4.56 1.66; H 7.66 4.44 2.83; B -1.25 5.39 1.74; H -1.07 5.29 2.92"}}, {"copies": 20, "per_nm²": 19.9, "each_further_copy_eV": {"rev-vdW-DF2": -0.3, "r²SCAN+rVV10": -0.23, "optB88-vdW": -0.19, "RPBE": -0.03, "range": "0.27 eV, 144% of their mean size (0.11 eV without RPBE)", "signs": "too near zero to tell"}, "mean_of_all_copies_eV": {"rev-vdW-DF2": -1.57, "r²SCAN+rVV10": -1.64, "optB88-vdW": -1.4, "RPBE": -1.16}, "in_rev-vdW-DF2": {"copies_by_their_bonds": {"B to 3 Rh": 13, "B to 2 Rh": 6, "no bond to the slab": 1}, "bonds_to_the_slab_Å": {"B–Rh": "2.03 to 2.66"}, "to_the_nearest_other_copy_Å": "1.75 to 2.52", "contacts_of_bonding_length_between_copies": {"B–B": 17, "B–H": 1}, "mean_bader_charge_e": 0.17, "work_function_eV": 5.37, "largest_move_of_a_slab_atom_Å": 0.39, "the_last_copy_is_bonded": "B to 3 Rh", "the_last_copy's_wavenumbers_cm-1": "319 416 578 723 864 2573", "structure_Å": "B -1.10 2.41 1.98; H -0.45 2.73 2.94; B 2.70 4.62 1.49; H 2.71 4.61 2.69; B 3.94 2.46 1.59; H 3.83 2.67 2.76; B 9.70 0.67 1.83; H 10.55 0.31 2.75; B 3.86 0.59 1.62; H 3.74 0.43 2.80; B 1.49 6.83 1.62; H 1.60 6.65 2.79; B 5.22 4.66 1.60; H 5.00 4.61 2.77; B -1.44 5.59 1.63; H -1.54 5.78 2.80; B 5.54 8.63 1.90; H 5.79 7.94 2.84; B 8.14 3.28 2.06; H 8.13 4.00 3.03; B -2.77 7.85 1.55; H -2.73 7.81 2.74; B 6.58 2.41 2.07; H 5.98 2.76 3.05; B 4.07 6.81 1.56; H 4.01 6.64 2.74; B 6.62 0.63 2.07; H 5.99 0.29 3.04; B -0.17 7.79 1.63; H -0.39 7.78 2.80; B 6.82 5.64 1.63; H 6.89 5.84 2.80; B 2.77 9.09 2.04; H 2.83 8.38 3.01; B 0.21 4.60 1.62; H 0.42 4.61 2.80; B 8.19 1.50 2.67; H 8.25 1.49 3.87; B 1.43 2.25 1.51; H 1.52 2.20 2.70"}}, {"copies": 24, "per_nm²": 23.8, "each_further_copy_eV": {"rev-vdW-DF2": 0.24, "r²SCAN+rVV10": 0.26, "optB88-vdW": 0.5, "RPBE": 0.64, "range": "0.40 eV, 98% of their mean size (0.26 eV without RPBE)", "signs": "agree"}, "mean_of_all_copies_eV": {"rev-vdW-DF2": -1.27, "r²SCAN+rVV10": -1.33, "optB88-vdW": -1.08, "RPBE": -0.86}, "in_rev-vdW-DF2": {"copies_by_their_bonds": {"B to 3 Rh": 14, "B to 1 Rh": 6, "B to 2 Rh": 4}, "bonds_to_the_slab_Å": {"B–Rh": "2.05 to 2.56"}, "to_the_nearest_other_copy_Å": "1.75 to 1.98", "contacts_of_bonding_length_between_copies": {"B–H": 6, "B–B": 32}, "mean_bader_charge_e": 0.11, "work_function_eV": 4.79, "largest_move_of_a_slab_atom_Å": 0.31, "the_last_copy_is_bonded": "B to 1 Rh", "the_last_copy's_wavenumbers_cm-1": "417 643 699 827 950 2396", "structure_Å": "B 3.45 2.81 1.79; H 2.98 3.44 2.83; B 1.34 0.77 1.51; H 0.81 0.54 2.65; B 6.14 7.47 1.79; H 5.68 8.11 2.83; B 4.04 5.44 1.51; H 3.51 5.21 2.65; B 6.31 4.48 2.57; H 6.76 4.07 3.62; B 4.48 1.53 2.47; H 4.99 1.64 3.55; B -1.78 9.15 2.58; H -1.33 8.74 3.62; B -3.61 6.20 2.47; H -3.09 6.31 3.55; B 0.01 4.81 1.56; H -0.10 4.94 2.74; B -1.46 2.24 1.53; H -1.59 2.17 2.72; B 2.70 9.47 1.56; H 2.60 9.61 2.74; B 1.23 6.91 1.53; H 1.11 6.84 2.72; B 2.95 7.62 1.65; H 3.22 7.47 2.81; B 2.58 4.43 2.09; H 1.82 4.78 2.95; B 0.26 2.95 1.65; H 0.52 2.81 2.81; B 10.67 -0.23 2.09; H 9.90 0.11 2.95; B -2.69 4.64 1.77; H -2.05 4.36 2.74; B 6.91 2.19 1.59; H 7.03 2.10 2.77; B 0.00 9.31 1.77; H 0.64 9.03 2.74; B -1.18 6.86 1.59; H -1.05 6.77 2.77; B 5.19 3.18 1.65; H 5.27 3.67 2.84; B 2.74 1.33 2.47; H 2.25 1.71 3.51; B -2.89 7.85 1.65; H -2.82 8.33 2.84; B 5.44 6.00 2.47; H 4.94 6.38 3.51"}}], "denser_layers": "The search stopped at our limit of 24 copies a nm². The last rows may lie past any real saturation.", "whether_the_methods_agree_on_further_copies": {"margin_eV": 0.05, "on_each_member's_sign": {"agree": 8, "disagree": 1, "too_close_to_tell": 1}, "on_each_pair's_order": {"agree": 32, "disagree": 0, "too_close_to_tell": 13}}, "run_times": ["a search for a fragment's layers with the learned potential PET-MAD (112 atoms): 1,382 s on 16 vCPUs (AMD EPYC).", "anneals by molecular dynamics, and relaxations with a learned potential, and not DFT, 10 runs (66 to 112 atoms): 82 to 125 s each on one shared H100.", "relaxations with a learned potential, and not DFT, 10 runs (66 to 112 atoms): 1 to 2 s each on one shared H100.", "rev-vdW-DF2 relaxation of a slab in our DFT code, 38 runs (64 to 112 atoms): 25 to 126 s each on 16 vCPUs (AMD EPYC).", "rev-vdW-DF2 single point on a slab in our DFT code, with a search for lower electronic states, 12 runs (64 to 112 atoms): 21 to 319 s each on 16 vCPUs (AMD EPYC).", "r²SCAN+rVV10 single point on a slab in our DFT code, with a search for lower electronic states, 11 runs (64 to 112 atoms): 97 to 144 s each on 16 vCPUs (AMD EPYC).", "optB88-vdW single point on a slab in our DFT code, with a search for lower electronic states, 11 runs (64 to 112 atoms): 36 to 51 s each on 16 vCPUs (AMD EPYC).", "RPBE single point on a slab in our DFT code, with a search for lower electronic states, 11 runs (64 to 112 atoms): 26 to 42 s each on 16 vCPUs (AMD EPYC).", "rev-vdW-DF2 force constants of an adsorbate by finite differences in our DFT code, 10 runs (66 to 112 atoms): 112 to 202 s each on 16 vCPUs (AMD EPYC)."]}